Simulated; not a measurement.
{"formula": "CsAg2BiS3", "space_group": "P2_1/c", "property": "band gap", "method": {"name": "HSE06, without phonons or spin–orbit coupling, but for the values that name the coupling", "program": "dft", "known_error": "In our tests on 56 compounds of Tl, Pb or Bi, HSE06 without spin–orbit coupling missed the measured gap by 0.5 eV on average, and was usually too wide."}, "notes": ["HSE06's band edges were sought on its k-mesh, at points where the ground state's bands lie at or near their edges, and where its own levels pointed to a narrower gap. So a place that symmetry doesn't fix is usually taken from those bands, and is only rough.", "The change that spin–orbit coupling makes to the gap is from HSE06 made self-consistent with it.", "HSE06's band edges weren't searched for again with the coupling, so its gap with that may really be narrower.", "In our tests on 16 gaps under 4 eV, HSE06 with the coupling was 0.2 eV narrower than measured on average, and it can be 1 eV narrower in an ionic crystal.", "Coordinates of k are in the reciprocal axes of the conventional cell."], "caution": "The crystal's structure or ground state is in some doubt; see the notes after the results.", "values": {"band_gap_eV": 1.74, "gap_type": "indirect", "valence_top_at": "near k = (0.11, 0.39, −0.06)", "conduction_bottom_at": "zone-boundary point k = (0.5, 0, 0)", "least_direct_gap_eV": 1.82, "least_direct_gap_at": "zone-boundary point k = (0.5, 0, 0)", "band_gap_with_spin_orbit_eV": 1.25, "least_direct_gap_with_spin_orbit_eV": 1.34}, "structure": {"cell": {"a": 13.335, "b": 8.1, "c": 6.882, "beta": 99.57}, "sites": [["Cs", "4e", 0.1765, 0.1185, 0.318], ["Ag", "4e", 0.0861, 0.7468, 0.5308], ["Ag", "4e", 0.2646, 0.6419, 0.3505], ["Bi", "4e", 0.4972, 0.1296, 0.7538], ["S", "4e", 0.0866, 0.5443, 0.2771], ["S", "4e", 0.3759, 0.6378, 0.0482], ["S", "4e", 0.3783, 0.1243, 0.0446]], "relaxed_in": "r²SCAN+rVV10", "starting_structure": "a measured one from the Crystallography Open Database"}, "ground_state": {"method": "r²SCAN+rVV10", "program": "dft", "energy_above_hull_meV_per_atom": 0, "band_gap_eV": 1.33, "band_gap_with_spin_orbit_eV": 0.89, "magnetic_order": "none"}, "notes_on_the_results": {"notes": ["The remaining notes are on the crystal's structure and ground state.", "The ground state's band edges weren't searched for again with spin–orbit coupling, so its gap with that may be too wide."]}, "run_times": {"this_property": ["HSE06 single point with band energies (28 atoms, 16 k-points, bands at 5 k-points): 56 s on 32 vCPUs (AMD EPYC).", "HSE06 single point with band energies (28 atoms, 6 k-points, bands at 2 k-points): 35 s on 16 vCPUs (AMD EPYC).", "HSE06+SOC single point with band energies (28 atoms, 6 k-points, bands at 2 k-points): 2.8 min on 32 vCPUs (AMD EPYC).", "Together these used 2.1 vCPU-hours."]}}